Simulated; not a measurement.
{"formula": "NiPt6Cu", "space_group": "C2/m", "property": "relaxed structure and formation energy", "method": {"name": "r²SCAN", "program": "dft", "known_error": "On magnetic metals in our tests, it missed measured formation enthalpies by 0.08 eV per atom and volumes by 2% on average. Its competing phases and elements may have used any of our builds. Put on one zero, their energies agreed within 0.13 meV per atom in nine of ten, but about one magnetic run in fifty ended in another state."}, "notes": ["A learned potential took the relaxation's first steps, and DFT finished it. No distortion of lower symmetry was looked for, except any that an order of spins or orbitals brings, so the crystal may be unstable against one.", "The values with spin–orbit coupling rest on a further run, with no atom moved and the spins started along c. All the others leave it out.", "The hull is built from a list of measured and predicted phases of these elements, in the same method. Most of those were relaxed by a learned potential and then loosely by DFT, which in a few left the potential's cell as it was.", "In our tests the cohesive energies of 22 transition metals missed by 0.4 eV per atom on average, and a compound carries its elements' errors in proportion.", "The states at the Fermi level are averaged over about 0.1 eV.", "A label such as Pt1 counts that element's sites, in the structure's order.", "The formation energy is relative to ferromagnetic fcc Ni, fcc Pt and fcc Cu.", "Our list of phases has no other structure of this formula, so none was compared.", "r²SCAN can give a metal moments that are too large, or that the real one lacks, and can choose the wrong order."], "structure": {"cell": {"a": 8.639, "b": 3.874, "c": 7.686, "beta": 116.26}, "sites": [["Ni", "2a", 0, 0, 0], ["Pt", "4i", 0.2501, 0, 0.3755], ["Pt", "4i", 0.2443, 0, 0.8732], ["Pt", "4i", 0.4982, 0, 0.7544], ["Cu", "2c", 0, 0, 0.5]], "relaxed_in": "r²SCAN", "before_relaxation": {"source": "a calculated one from the Alexandria database", "space_group": "C2/m", "cell": {"a": 8.7, "b": 3.911, "c": 7.767, "beta": 116.66}, "sites": [["Ni", "2a", 0, 0, 0], ["Pt", "4i", 0.249, 0, 0.374], ["Pt", "4i", 0.2503, 0, 0.8755], ["Pt", "4i", 0.4999, 0, 0.7507], ["Cu", "2c", 0, 0, 0.5]]}}, "values": {"formation_energy_eV_per_atom": -0.078, "energy_above_hull_meV_per_atom": 43, "cohesive_energy_eV_per_atom": 5.41, "band_gap_eV": 0.0, "states_at_fermi_level_per_eV_per_atom": 1.08, "unenhanced_sommerfeld_coefficient_mJ_per_K2_per_mol_of_atoms": 2.55, "density_g_per_cm3": 18.61, "volume_Å3_per_atom": 14.42, "magnetic_order": "ferromagnetic", "kind_of_order_is_decided_in_this_method": true, "net_moment_μB_per_formula_unit": 2.79, "formation_energy_with_spin_orbit_eV_per_atom": -0.074, "band_gap_with_spin_orbit_eV": 0.0, "states_at_fermi_level_with_spin_orbit_per_eV_per_atom": 1.1, "dimensions_of_bonding": 3, "is_polar": false, "nearest_neighbours_Å": {"Ni–Pt": 2.69, "Pt–Cu": 2.71}, "neighbours": {"Ni": "12 Pt at 2.69 to 2.77 Å [cuboctahedron]", "Pt1": "3 Cu (1 at 2.72 and 2 at 2.74 Å), 8 Pt at 2.72 to 2.76 Å and 1 Ni at 2.73 Å [cuboctahedron]", "Pt2": "3 Ni (1 at 2.69 and 2 at 2.77 Å), 1 Cu at 2.71 Å and 8 Pt (5 at 2.72 and 3 at 2.74 Å) [cuboctahedron]", "Pt3": "2 Ni at 2.70 Å, 8 Pt at 2.72 to 2.76 Å and 2 Cu at 2.76 Å [cuboctahedron]", "Cu": "12 Pt at 2.71 to 2.76 Å [cuboctahedron]"}, "shortest_distances_of_other_pairs_Å": {"Ni–Cu": 3.84, "Ni–Ni": 3.87, "Cu–Cu": 3.87}, "lowest_mixture_of_other_formulas": [{"formula": "Pt3Cu", "space_group": "Cmmm", "share_of_atoms": 0.5, "formation_energy_eV_per_atom": -0.141, "structure_is_from": "Alexandria"}, {"formula": "Ni2Pt7", "space_group": "P-31m", "share_of_atoms": 0.375, "formation_energy_eV_per_atom": -0.093, "structure_is_from": "Alexandria"}, {"formula": "NiPt2", "space_group": "I4/mmm", "share_of_atoms": 0.125, "formation_energy_eV_per_atom": -0.125, "structure_is_from": "Alexandria"}], "energy_above_that_mixture_meV_per_atom": 43}, "run_times": {"relaxation_and_ground_state": ["The learned potential PET-OMat, first guess at the structure, which DFT may not use (8 atoms): 10 s on 4 vCPUs (AMD EPYC).", "r²SCAN single point, 2 runs (8 atoms): 29 s (400 k-points, light settings) and 35 s (100 k-points, spin-polarised) on 4 vCPUs (Intel Xeon).", "r²SCAN single point, 17 runs (spin-polarised): from 17 s (8 atoms, 400 k-points, light settings) to 4.5 min (32 atoms, 144 k-points, light settings) on 16 vCPUs (Intel Xeon), summing to 23 min.", "r²SCAN relaxation (8 atoms, 375 k-points, spin-polarised, 7 steps): 42 s on 16 vCPUs (Intel Xeon).", "r²SCAN single point with band energies (8 atoms, 864 k-points, bands at 546 k-points, spin-polarised): 85 s on 16 vCPUs (Intel Xeon).", "r²SCAN single point with density of states (8 atoms, 192 k-points, 1,536-point k-mesh for the density of states, spin-polarised): 35 s on 16 vCPUs (Intel Xeon).", "r²SCAN+SOC single point with density of states (8 atoms, 192 k-points, 1,536-point k-mesh for the density of states): 1.8 min on 16 vCPUs (Intel Xeon).", "Together these used 7.5 vCPU-hours."]}}